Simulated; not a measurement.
{"formula": "Y3Ru2Sn3", "space_group": "C2/m", "property": "orbital make-up of the electronic states", "method": {"name": "r²SCAN, with Löwdin's projections of the states", "program": "our DFT code", "known_error": "In our tests on 61 crystals, our DFT code and VASP agreed within 0.05 eV on a centre and 1 point on a share nine times in ten, but another choice of orbitals often changes a share by 10 to 60% of itself, and typically moves a centre by 0.1 eV, or by 0.3 for an early metal's d and 0.7 for a metal's p."}, "notes": ["Our DFT code projects the states on free atoms' orbitals, made orthogonal by Löwdin's method, and our own script averages over energy, so counts and shares are approximate.", "A shell's centre is the mean energy of the middle 80% of its filled states, over all its element's atoms, and its marks are the means around their 10% and 90% points. Its count includes its share of the bonds, so a formally empty shell has one too.", "Energies are from the Fermi level, and states are counted down to −12 eV, or −17 for Y 4d, Sn 5s and Sn 5p. A shell may have gaps between its marks, so its centre is a mean and needn't be a level. Weight in a distant band can pull a mark far out, and the centre too.", "Densities of states are of both spins, and are converged to about 5%, except beside narrow peaks and in dips. Those at the Fermi level are averaged over about 0.1 eV, so beside a steep edge they take in its tail.", "The rest of the states lies in shells that aren't named, such as most elements' outer s, or in no orbital, as between the atoms. Most metals' empty p shells aren't projected on, so their neighbours' counts and shares take in part of that weight.", "The d shell of Y is wide enough to take in part of the neighbours' states, so its weight in the filled states and at the Fermi level can be too high.", "These states are calculated without spin–orbit coupling, which would split Sn 5p."], "values": {"filled_shells": {"Y 4d": {"electrons_per_atom": 2.0, "centre_eV": -2.32, "lower_mark_eV": -5.9, "upper_mark_eV": -0.6}, "Ru 4d": {"electrons_per_atom": 7.6, "centre_eV": -2.05, "lower_mark_eV": -3.7, "upper_mark_eV": -0.7}, "Sn 5s": {"electrons_per_atom": 1.4, "centre_eV": -7.68, "lower_mark_eV": -9.1, "upper_mark_eV": -3.7}, "Sn 5p": {"electrons_per_atom": 2.8, "centre_eV": -2.77, "lower_mark_eV": -5.2, "upper_mark_eV": -0.7}}, "states_at_the_fermi_level_per_eV_per_atom": 0.5, "mean_states_per_eV_per_atom_in_ranges_from_the_fermi_level": {"−1.5 to 0 eV": 0.75, "−0.3 to 0 eV": 0.54, "0 to 0.3 eV": 0.4, "0 to 1.5 eV": 0.6}, "shares_at_the_fermi_level_percent": {"Ru 4d": 36, "Sn 5p": 28, "Y 4d": 24, "Sn 5s": 4, "the rest": 9}, "states_at_the_fermi_level_per_eV_per_atom_of_its_element": {"Y 4d": 0.32, "Ru 4d": 0.71, "Sn 5s": 0.051, "Sn 5p": 0.36}}, "structure": {"cell": {"a": 15.948, "b": 4.688, "c": 5.167, "beta": 100.54}, "sites": [["Y", "2a", 0, 0, 0], ["Y", "4i", 0.1679, 0, 0.5821], ["Ru", "4i", 0.2091, 0, 0.1022], ["Sn", "2d", 0, 0.5, 0.5], ["Sn", "4i", 0.3639, 0, 0.9301]], "relaxed_in": "r²SCAN", "starting_structure": "a calculated one from the Alexandria database"}, "ground_state": {"method": "r²SCAN", "program": "our DFT code", "energy_above_hull_meV_per_atom": 115, "magnetic_order": "none"}, "notes_on_the_results": {"notes": ["Within 1.5 eV of the Fermi level the density of states, per eV and atom and averaged over about 0.1 eV, is highest (1.04) at −0.95 eV. Within 1.5 eV of the Fermi level it is lowest (0.38) at +0.15 eV."]}, "run_times": {"this_property": ["Our DFT code, r²SCAN single point with density of states (8 atoms, 448 k-points, 2,925-point k-mesh for the density of states): 38 s on 16 vCPUs (AMD EPYC)."]}}